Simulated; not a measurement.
{"formula": "Cs4BrCl3", "space_group": "Cmmm", "property": "spin–orbit splittings at the band edges", "method": {"name": "r²SCAN with spin–orbit coupling", "program": "dft", "known_error": "In our tests on 11 semiconductors with no atom heavier than tellurium, r²SCAN's split-off energies were typically 5% under the measured ones (in Carrier and Wei, arXiv:cond-mat/0403409), while its gaps are usually too narrow, and its spin splittings have had only one test against measurement (Sakano et al., arXiv:1205.3005)."}, "notes": ["The bands, and so the gap, were made self-consistent with spin–orbit coupling, with no atom moved.", "The crystal has an inversion, which with time reversal keeps every level twofold, so no band's spins are split.", "The remaining notes are on the crystal's structure and ground state.", "The gap of a halide in r²SCAN+rVV10 is typically 25 to 35% too narrow, by our tests."], "caution": "Some of these results are doubtful; see the notes after them.", "structure": {"cell": {"a": 9.9, "b": 14, "c": 4.949}, "sites": [["Cs", "4g", 0.2416, 0, 0], ["Cs", "4j", 0, 0.2459, 0.5], ["Br", "2c", 0.5, 0, 0.5], ["Cl", "2d", 0, 0, 0.5], ["Cl", "4e", 0.25, 0.25, 0]], "relaxed_in": "r²SCAN+rVV10", "starting_structure": "a calculated one from the Alexandria database"}, "values": {"r²SCAN_gap_without_the_coupling_eV": 5.28, "r²SCAN_gap_with_the_coupling_eV": 5.15, "valence_top_at": "Γ", "conduction_bottom_at": "Γ", "valence_spin_splitting_meV": 0, "valence_spin_splitting_coefficient_α_eV_Å": 0, "conduction_spin_splitting_meV": 0, "conduction_spin_splitting_coefficient_α_eV_Å": 0}, "ground_state": {"method": "r²SCAN+rVV10", "program": "dft", "energy_above_hull_meV_per_atom": 43, "magnetic_order": "none"}, "notes_on_the_results": {"notes": ["Without the coupling, the valence edge at Γ has three levels within 57 meV. With it, the second pair of levels there lies 75 meV lower than the first, and the third 282 meV lower. The closest fit to one threefold level has a split-off energy of 240 meV. That doesn't count as a value, since without the coupling another level lies only 158 meV beyond them, and may be among those pairs.", "Without the coupling, the conduction edge isn't a threefold level that lies clear of the other bands, so it gets no split-off energy."]}, "run_times": {"this_property": ["r²SCAN single point, 2 runs (8 atoms): 10 s (32 k-points) and 15 s (120 k-points) on 4 vCPUs (Intel Xeon).", "r²SCAN single point with band energies, 2 runs (8 atoms, 32 k-points): 8 s (bands at 4 k-points) and 16 s (bands at 45 k-points) on 4 vCPUs (Intel Xeon).", "r²SCAN+SOC single point with band energies (8 atoms, 32 k-points, with a search for the band edges over many further k-points): 14 s on 16 vCPUs (Intel Xeon).", "Together these used 7.0 vCPU-minutes."]}}